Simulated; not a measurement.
{"formula": "Zn(IO3)(OH)", "space_group": "Cc", "property": "relaxed structure and formation energy", "method": {"name": "r²SCAN+rVV10", "program": "dft", "known_error": "On layered crystals in our tests, it missed measured formation enthalpies by 0.08 eV per atom and volumes by 1.9% on average. Its competing phases and elements may have used any of our builds. Put on one zero, their energies agreed within 0.13 meV per atom in nine of ten, but about one magnetic run in fifty ended in another state."}, "notes": ["The values with spin–orbit coupling rest on a further run, with no atom moved. All the others leave it out.", "The hull is built from a list of measured and predicted phases of these elements, in the same method. Most of those were relaxed by a learned potential and then loosely by DFT, which in a few left the potential's cell as it was.", "A label such as O1 counts that element's sites, in the structure's order.", "The gap in r²SCAN+rVV10 is typically 20 to 30% too narrow, by our tests."], "structure": {"cell": {"a": 5.522, "b": 11.221, "c": 6.261, "beta": 96.69}, "sites": [["Zn", "4a", 0, 0.0451, 0], ["H", "4a", 0.2035, 0.4356, 0.7538], ["I", "4a", 0.3845, 0.1808, 0.7186], ["O", "4a", 0.1517, 0.343, 0.406], ["O", "4a", 0.1518, 0.1927, 0.9026], ["O", "4a", 0.3267, 0.0278, 0.6291], ["O", "4a", 0.3799, 0.4301, 0.7813]], "relaxed_in": "r²SCAN+rVV10", "before_relaxation": {"source": "a calculated one from the Materials Project", "space_group": "Cc", "cell": {"a": 5.491, "b": 11.77, "c": 6.421, "beta": 96.09}, "sites": [["Zn", "4a", 0, 0.0421, 0], ["H", "4a", 0.1968, 0.4397, 0.7582], ["I", "4a", 0.3851, 0.1842, 0.7296], ["O", "4a", 0.1879, 0.3344, 0.3656], ["O", "4a", 0.1963, 0.1837, 0.9516], ["O", "4a", 0.3237, 0.0385, 0.6332], ["O", "4a", 0.3746, 0.4318, 0.7796]]}}, "values": {"formation_energy_eV_per_atom": -0.854, "energy_above_hull_meV_per_atom": 56, "cohesive_energy_eV_per_atom": 3.26, "band_gap_eV": 3.92, "gap_is_direct": false, "least_direct_gap_eV": 4.14, "density_g_per_cm3": 4.44, "volume_Å3_per_atom": 13.76, "magnetic_order": "none", "formation_energy_with_spin_orbit_eV_per_atom": -0.845, "band_gap_with_spin_orbit_eV": 3.83, "least_direct_gap_with_spin_orbit_eV": 4.01, "dimensions_of_bonding": 2, "is_polar": true, "nearest_neighbours_Å": {"H–O": 0.97, "I–O": 1.79, "Zn–O": 1.94}, "neighbours": {"Zn": "5 O (4 at 1.94 to 2.06 and 1 at 2.31 Å) [ZnO₅ trigonal bipyramid]", "H": "1 O at 0.97 Å, facing 1 O at 2.37 Å (O–H···O 155°)", "I": "3 O (1 at 1.79, 1 at 1.82 and 1 at 1.83 Å) [IO₃ trigonal pyramid]", "O1": "1 I at 1.79 Å and 1 Zn at 2.31 Å (I–O–Zn 147°)", "O2 and O3": "1 I at 1.82 to 1.83 Å and 1 Zn at 1.98 to 2.06 Å (I–O–Zn 119 to 128°)", "O4": "1 H at 0.97 Å and 2 Zn at 1.94 and 1.97 Å (Zn–O–Zn 114°)"}, "shortest_distances_of_other_pairs_Å": {"Zn–Zn": 3.29}, "lowest_mixture_of_other_formulas": [{"formula": "Zn(IO3)2·2H2O", "space_group": "P-1", "share_of_atoms": 0.536, "formation_energy_eV_per_atom": -0.844, "structure_is_from": "the Materials Project"}, {"formula": "Zn(IO3)2", "space_group": "P2_1", "share_of_atoms": 0.321, "formation_energy_eV_per_atom": -0.684, "structure_is_from": "the Materials Project"}, {"formula": "ZnO", "space_group": "P6_3mc", "share_of_atoms": 0.143, "formation_energy_eV_per_atom": -1.665, "structure_is_from": "the Materials Project"}], "energy_above_that_mixture_meV_per_atom": 56}, "notes_on_the_results": {"notes": ["DFT reaches this structure both by itself and after a learned potential has taken the relaxation's first steps. No distortion of lower symmetry was looked for, except any that an order of spins or orbitals brings, so the crystal may be unstable against one.", "Through its 5 O, Zn shares corners with 2 Zn (Zn–O–Zn 114°) and 3 I. Through its 3 O, I shares corners with 3 Zn.", "The strongest bonds, judged by their lengths, form layers, and the shortest contact between those is I–O at 2.82 Å.", "The formation energy is relative to hcp Zn, H₂ molecules, solid I₂ and O₂ molecules.", "Another structure of this formula, in space group Cc too but with its atoms arranged differently, lies 6 meV per atom below the crystal. That structure has a formation energy of −0.861 eV per atom and 12.6 Å³ per atom, and is listed with 14 atoms in its primitive cell. On its own mesh of k-points, that structure's gap is 3.9 eV in r²SCAN+rVV10.", "No moments survive from a start with parallel spins.", "The band gap is indirect, from a point near k = (0.5, 0, 0.18) to Γ. The least direct gap lies at a point near k = (0, 0.5, 0). Here k is in the reciprocal axes of the conventional cell."]}, "run_times": {"relaxation_and_ground_state": ["r²SCAN+rVV10 single point, 3 runs (14 atoms): from 10 s (45 k-points, spin-polarised) to 28 s (48 k-points, spin-polarised) on 4 vCPUs, summing to 48 s.", "r²SCAN+rVV10 relaxation, 3 runs (14 atoms): from 14 s (36 k-points, 6 steps) to 31 s (36 k-points, 8 steps) on 4 vCPUs, summing to 69 s.", "r²SCAN+rVV10 relaxation (14 atoms, 240 k-points, 2 steps): 12 s on 16 vCPUs (Intel Xeon).", "r²SCAN+rVV10 single point with band energies (14 atoms, 48 k-points, bands at 95 k-points): 14 s on 16 vCPUs (AMD EPYC).", "r²SCAN+rVV10 single point with band energies (14 atoms, 48 k-points, bands at 24 k-points): 41 s on 4 vCPUs (AMD EPYC 7R43).", "r²SCAN+rVV10+SOC single point with band energies (14 atoms, 36 k-points, bands at 14 k-points): 20 s on 4 vCPUs (Intel Xeon 6975P-C).", "Together these used 19 vCPU-minutes."]}}